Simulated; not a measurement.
{"formula": "AuSiTe", "space_group": "Pnma", "property": "Mössbauer parameters", "of": {"nucleus": "197Au"}, "method": {"name": "r²SCAN+rVV10", "program": "dft", "known_error": "Those of linear gold(I) were 11 to 38% too small, and those of square-planar gold(III) up to 1.9 mm/s off, most of all where the measured one is near zero."}, "notes": ["Spin–orbit coupling is left out, which can move the gradients at and beside Au and Te. In our tests it moved some heavy elements' by next to nothing, and Bi's in Bi₂Se₃ by over half.", "Where the asymmetry is near 1, the signs and Vzz's axis say little.", "The line was fitted to shifts from −1.47 to +2.45 mm/s, so one outside that range may be further off."], "structure": {"cell": {"a": 6.353, "b": 4.106, "c": 11.929}, "sites": [["Au", "4c", 0.0594, 0.25, 0.0684], ["Si", "4c", 0.3338, 0.25, 0.655], ["Te", "4c", 0.4348, 0.25, 0.8593]], "relaxed_in": "r²SCAN+rVV10", "starting_structure": "a calculated one from the Open Quantum Materials Database"}, "values": {"sites": {"Au": {"isomer_shift_mm_per_s": null, "quadrupole_splitting_mm_per_s": 3.86, "Vzz_1e21_V_per_m2": 31.8, "asymmetry": 0.96, "Vzz_axis": "at 87° to its shortest bond (to Si)"}}}, "ground_state": {"method": "r²SCAN+rVV10", "program": "dft", "energy_above_hull_meV_per_atom": 73, "magnetic_order": "none"}, "notes_on_the_results": {"notes": ["The parameters are for atoms at rest. Velocities are for the γ ray of 77.3 keV. The splitting has the sign of eQVzz, for the ground level's tabulated quadrupole moment Q of +547 mb (Stone, IAEA, INDC(NDS)-0833, 2021).", "At Au the isomer shift comes out as +4.48 mm/s.", "By Löwdin's projections in the DFT code, Au's d orbitals hold 9.64 electrons, and dxy + dx²−y² − (dxz + dyz)/2 − dz² is −0.17, with z along the axis of Vzz. These counts move charge from anions to cations, so they compare only between sites with like neighbours, and to about 0.03 electron. A positive imbalance makes Vzz more positive, but uneven p orbitals, which aren't counted, often outweigh it.", "The isomer shift is against a source in Pt, from the density at the nucleus by a straight line that is fitted to the measured shifts of 12 sites. It misses those by nearly a fifth of their range, so the shift isn't given as a value."]}, "run_times": {"this_property": ["r²SCAN+rVV10 single point with electric field gradients (12 atoms, 616 k-points): 1.8 min on 4 vCPUs (Intel Xeon).", "r²SCAN+rVV10 single point with electric field gradients on a coarser k-mesh as a check (12 atoms, 288 k-points): 57 s on 4 vCPUs (Intel Xeon).", "r²SCAN+rVV10 single point (12 atoms, 288 k-points): 18 s on 16 vCPUs (AMD EPYC).", "Together these used 16 vCPU-minutes."]}}